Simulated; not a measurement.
{"formula": "NH4NaMnP2O7·3H2O", "space_group": "Cc", "property": "electric field gradients and quadrupole couplings", "method": {"name": "r²SCAN+U (U = 1.7 eV on Mn)", "program": "dft", "known_error": "In our tests on 74 crystals, none a known magnet or with a U, 83 quadrupole couplings lay typically 10% from the measured ones, but small ones can be far off, and in four salts with nearly degenerate d orbitals Fe's Mössbauer splittings were mostly 1.6 to 3 times too large."}, "notes": ["The gradients are for atoms at rest. Vzz is the tensor's principal value of largest size. A coupling is the size of eQVzz/h, for the isotope's tabulated quadrupole moment Q (Stone, IAEA, INDC(NDS)-0833, 2021). A site's number counts its element's sites in the structure's order.", "The gradients are those of the magnetic state, whose order, uneven filling of the orbitals or slight distortion can give a site a gradient or an asymmetry that the structure's symmetry forbids. Where it makes a site's atoms differ, the largest is given. An NQR line leaves out the hyperfine field of that order, which would split it.", "Our tests had no ²H, and no ¹⁴N in a molecule. Where water or a CH₃, NH₃ or NH₄ group turns, a measured coupling is an average, and can be far smaller.", "The remaining notes are on the crystal's structure and ground state.", "In our tests on oxides of divalent Mn or Ni, the gap in r²SCAN with a U was mostly too narrow, by up to 1.8 eV.", "r²SCAN+U can choose the wrong magnetic order, or give one to a crystal that really has none."], "caution": "Some of these results are doubtful; see the notes after them.", "values": {"sites": {"Na": {"Vzz_1e21_V_per_m2": -0.64, "asymmetry": 0.62, "Vzz_axis": "at 43° to its shortest bond (to O)", "isotope": "23Na", "quadrupole_coupling_size_MHz": 1.62, "highest_NQR_line_MHz": 0.861}, "Mn": {"Vzz_1e21_V_per_m2": -2.34, "asymmetry": 0.9, "isotope": "55Mn", "quadrupole_coupling_size_MHz": 18.6, "highest_NQR_line_MHz": 5.01}, "P1": {"Vzz_1e21_V_per_m2": 6.87, "asymmetry": 0.28}, "P2": {"Vzz_1e21_V_per_m2": 5.19, "asymmetry": 0.11}, "O1": {"Vzz_1e21_V_per_m2": -12.9, "asymmetry": 0.8, "isotope": "17O", "quadrupole_coupling_size_MHz": 8.0, "highest_NQR_line_MHz": 2.19}, "O2": {"Vzz_1e21_V_per_m2": -14.3, "asymmetry": 0.8, "isotope": "17O", "quadrupole_coupling_size_MHz": 8.83, "highest_NQR_line_MHz": 2.41}, "O3": {"Vzz_1e21_V_per_m2": 8.34, "asymmetry": 0.22, "isotope": "17O", "quadrupole_coupling_size_MHz": 5.16, "highest_NQR_line_MHz": 1.53}, "O4": {"Vzz_1e21_V_per_m2": 8.39, "asymmetry": 0.16, "isotope": "17O", "quadrupole_coupling_size_MHz": 5.19, "highest_NQR_line_MHz": 1.55}, "O5": {"Vzz_1e21_V_per_m2": 7.91, "asymmetry": 0.33, "isotope": "17O", "quadrupole_coupling_size_MHz": 4.9, "highest_NQR_line_MHz": 1.44}, "O6": {"Vzz_1e21_V_per_m2": 12.0, "asymmetry": 0.61, "isotope": "17O", "quadrupole_coupling_size_MHz": 7.43, "highest_NQR_line_MHz": 2.1}, "O7": {"Vzz_1e21_V_per_m2": -13.0, "asymmetry": 0.81, "isotope": "17O", "quadrupole_coupling_size_MHz": 8.02, "highest_NQR_line_MHz": 2.19}, "O8": {"Vzz_1e21_V_per_m2": 8.27, "asymmetry": 0.22, "isotope": "17O", "quadrupole_coupling_size_MHz": 5.12, "highest_NQR_line_MHz": 1.52}, "O9": {"Vzz_1e21_V_per_m2": 8.71, "asymmetry": 0.36, "isotope": "17O", "quadrupole_coupling_size_MHz": 5.39, "highest_NQR_line_MHz": 1.58}, "O10": {"Vzz_1e21_V_per_m2": 8.58, "asymmetry": 0.43, "isotope": "17O", "quadrupole_coupling_size_MHz": 5.31, "highest_NQR_line_MHz": 1.54}, "N": {"Vzz_1e21_V_per_m2": 0.79, "asymmetry": 0.65, "isotope": "14N", "quadrupole_coupling_size_MHz": 0.388, "highest_NQR_line_MHz": 0.354}, "H1": {"Vzz_1e21_V_per_m2": 2.53, "asymmetry": 0.04, "isotope": "2H", "quadrupole_coupling_size_MHz": 0.175, "highest_NQR_line_MHz": 0.133}, "H2": {"Vzz_1e21_V_per_m2": 3.08, "asymmetry": 0.01, "isotope": "2H", "quadrupole_coupling_size_MHz": 0.213, "highest_NQR_line_MHz": 0.16}, "H3": {"Vzz_1e21_V_per_m2": 2.8, "asymmetry": 0.03, "isotope": "2H", "quadrupole_coupling_size_MHz": 0.193, "highest_NQR_line_MHz": 0.146}, "H4": {"Vzz_1e21_V_per_m2": 3.77, "asymmetry": 0.12, "isotope": "2H", "quadrupole_coupling_size_MHz": 0.26, "highest_NQR_line_MHz": 0.203}, "H5": {"Vzz_1e21_V_per_m2": 3.26, "asymmetry": 0.13, "isotope": "2H", "quadrupole_coupling_size_MHz": 0.225, "highest_NQR_line_MHz": 0.176}, "H6": {"Vzz_1e21_V_per_m2": 3.61, "asymmetry": 0.11, "isotope": "2H", "quadrupole_coupling_size_MHz": 0.25, "highest_NQR_line_MHz": 0.194}, "H7": {"Vzz_1e21_V_per_m2": 2.43, "asymmetry": 0.01, "isotope": "2H", "quadrupole_coupling_size_MHz": 0.168, "highest_NQR_line_MHz": 0.127}, "H8": {"Vzz_1e21_V_per_m2": 3.57, "asymmetry": 0.13, "isotope": "2H", "quadrupole_coupling_size_MHz": 0.247, "highest_NQR_line_MHz": 0.193}, "H9": {"Vzz_1e21_V_per_m2": 3.74, "asymmetry": 0.1, "isotope": "2H", "quadrupole_coupling_size_MHz": 0.258, "highest_NQR_line_MHz": 0.2}, "H10": {"Vzz_1e21_V_per_m2": 3.27, "asymmetry": 0.13, "isotope": "2H", "quadrupole_coupling_size_MHz": 0.226, "highest_NQR_line_MHz": 0.177}}}, "structure": {"cell": {"a": 10.067, "b": 16.268, "c": 5.575, "beta": 103.93}, "sites": [["Na", "4a", 0.0053, 0.0606, 0.0015], ["Mn", "4a", 0.0378, 0.2569, 0.7725], ["P", "4a", 0.3312, 0.3727, 0.9028], ["P", "4a", 0.3508, 0.2123, 0.6939], ["O", "4a", 0.1506, 0.1811, 0.0989], ["O", "4a", 0.1553, 0.0375, 0.7353], ["O", "4a", 0.1764, 0.3605, 0.8579], ["O", "4a", 0.1958, 0.2023, 0.5991], ["O", "4a", 0.3646, 0.4559, 0.8134], ["O", "4a", 0.3819, 0.3096, 0.7132], ["O", "4a", 0.405, 0.038, 0.2492], ["O", "4a", 0.403, 0.177, 0.9538], ["O", "4a", 0.4085, 0.3488, 0.1619], ["O", "4a", 0.4285, 0.1806, 0.5111], ["N", "4a", 0.1418, 0.4356, 0.3189], ["H", "4a", 0.0552, 0.4724, 0.2898], ["H", "4a", 0.1476, 0.4018, 0.4763], ["H", "4a", 0.1355, 0.3971, 0.1696], ["H", "4a", 0.1581, 0.0915, 0.6617], ["H", "4a", 0.1591, 0.1949, 0.2738], ["H", "4a", 0.2441, 0.1757, 0.08], ["H", "4a", 0.2279, 0.4728, 0.3381], ["H", "4a", 0.2429, 0.0119, 0.7349], ["H", "4a", 0.3958, 0.0691, 0.0966], ["H", "4a", 0.4133, 0.0831, 0.3698]], "relaxed_in": "r²SCAN+U (U = 1.7 eV on Mn)", "starting_structure": "a measured one from the Crystallography Open Database"}, "ground_state": {"method": "r²SCAN+U", "program": "dft", "energy_above_hull_meV_per_atom": 0, "magnetic_order": "antiferromagnetic"}, "notes_on_the_results": {"notes": ["Where the asymmetry is near 1, Vzz's sign and axis say little."]}, "run_times": {"this_property": ["r²SCAN+U single point with electric field gradients (50 atoms, 112 k-points, spin-polarised): 2.0 min on 16 vCPUs (AMD EPYC)."]}}